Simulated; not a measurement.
{"formula": "YCr3(BO3)4", "space_group": "R32", "property": "orbital make-up of the electronic states", "method": {"name": "r²SCAN+U (U = 1 eV on Cr), with Löwdin's projections of the states", "program": "our DFT code", "known_error": "In our tests on eleven compounds of Cr to Ni, VASP's U, which acts on other orbitals than our DFT code's, gave the d states 1 to 9 points more of the valence edge, in one made the lowest empty state another band's, and moved the d states' centre up by up to 0.4 eV and the anion's p down by up to 0.6 in the five where those were compared, while another choice of orbitals often changes a share by 10 to 60% of itself."}, "notes": ["Our DFT code projects the states on free atoms' orbitals, made orthogonal by Löwdin's method, and our own script averages over energy, so counts and shares are approximate.", "A shell's centre is the mean energy of the middle 80% of its filled states, over all its element's atoms, and its marks are the means around their 10% and 90% points. Its count includes its share of the bonds, so a formally empty shell has one too.", "What a shell has below the lowest energy that is counted, as in the 2s bands of N, O and F, is left out, so its count can be short.", "Energies are from the valence-band top, and states are counted down to −12 eV. A shell may have gaps between its marks, so its centre is a mean and needn't be a level. Weight in a distant band can pull a mark far out, and the centre too.", "The U lowers the filled states of the shell that it acts on and raises the empty ones, so these figures depend on its size.", "The shares of the highest filled and the lowest empty state are means over any states that are degenerate with them. Those within 0.3 eV can differ, since a flatter band nearby can outweigh that state.", "The rest of the states lies in shells that aren't named, such as most elements' outer s, or in no orbital, as between the atoms. Most metals' empty p shells aren't projected on, so their neighbours' counts and shares take in part of that weight.", "The d shell of Y is wide enough to take in part of the neighbours' states, so its weight in the filled states can be too high.", "The remaining notes are on the crystal's structure and ground state.", "In our tests on oxides, the gap in r²SCAN with a U missed measured ones by 0.5 eV on average, and was about as often too wide as too narrow.", "r²SCAN+U can choose the wrong magnetic order, or give one to a crystal that really has none."], "values": {"filled_shells": {"Y 4d": {"electrons_per_atom": 1.0, "centre_eV": -4.07, "lower_mark_eV": -6.7, "upper_mark_eV": -1.6}, "Cr 3d": {"electrons_per_atom": 4.0, "centre_eV": -2.25, "lower_mark_eV": -6.1, "upper_mark_eV": -0.3}, "B 2p": {"electrons_per_atom": 1.0, "centre_eV": -5.6, "lower_mark_eV": -6.8, "upper_mark_eV": -3.0}, "O 2p": {"electrons_per_atom": 5.0, "centre_eV": -3.94, "lower_mark_eV": -7.0, "upper_mark_eV": -1.5}}, "shares_within_0.3_eV_of_the_valence_band_top_percent": {"Cr 3d": 53, "O 2p": 42, "B 2p": 1, "the rest": 3}, "shares_within_0.3_eV_of_the_conduction_band_bottom_percent": {"Cr 3d": 69, "O 2p": 14, "B 2p": 4, "Y 4d": 2, "the rest": 12}, "shares_of_the_highest_filled_state_percent": {"Cr 3d": 50, "O 2p": 46, "the rest": 4}, "shares_of_the_lowest_empty_state_percent": {"Cr 3d": 75, "O 2p": 7, "Y 4d": 1, "the rest": 17}, "other_spins_edge_below_the_valence_band_top_eV": 1.0, "other_spins_edge_above_the_conduction_band_bottom_eV": 0.76, "top_and_bottom_have_opposite_spins": false}, "structure": {"cell": {"a": 9.474, "c": 7.484}, "sites": [["Y", "3a", 0, 0, 0], ["Cr", "9d", 0.5547, 0, 0], ["B", "3b", 0, 0, 0.5], ["B", "9e", 0.4441, 0, 0.5], ["O", "9e", 0.5897, 0, 0.5], ["O", "9e", 0.8549, 0, 0.5], ["O", "18f", 0.0283, 0.2134, 0.1814]], "relaxed_in": "r²SCAN+U (U = 1 eV on Cr)", "starting_structure": "a guess, made by putting other elements into a known structure and scaling its cell"}, "ground_state": {"method": "r²SCAN+U", "program": "our DFT code", "energy_above_hull_meV_per_atom": 14, "magnetic_order": "ferromagnetic"}, "run_times": {"this_property": ["Our DFT code, r²SCAN+U single point with density of states (20 atoms, 5×5×5 k-mesh, 10×10×10 k-mesh for the density of states, spin-polarised): 44 s on 16 vCPUs (AMD EPYC)."]}}